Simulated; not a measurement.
{"material": "amorphous SiO₂/largely crystalline HfO₂ with an oxide layer of 50% Ra and 50% Zr", "family": "dipole layers between amorphous silica and largely crystalline hafnia", "design": {"dopant": "Zr", "codopant": "Ra", "share": 50}, "added_cations_1e14_per_cm2": {"Ra": 3.63, "Zr": 3.63}, "method": "Learned potentials made this structure. NEP89 quenched the two films, and PET-MAD relaxed them, and then, with every mass set to 25 u, melted the middle of the stack at 5000 K, held it at 3200 K for 4.5 ps, cooled it to 1400 K in 9 ps and then to 100 K, and relaxed it. r²SCAN at 500 eV (PAW, Γ point, dipole correction) then relaxed it for up to 12 steps, towards 0.12 eV/Å. Atoms tagged 0 stayed where the potentials put them, and those tagged 2 moved as one body. The undoped stacks' and crystalline oxides' values were calculated beforehand in the DFT code, with the same PAW files. A threshold shift is the vacuum step of a blank, which is the same stack with a layer of HfO₂, less this stack's.", "check_against_measurements": "This method missed its check: for six elements, differences between mean shifts were 0.32 V off, where 0.25 was allowed and predicting no change gives 0.44. That supports a large change's direction, and not its size. The other quantities are unchecked. No measured shift was compared for Ra. No measured shift was compared for Zr.", "limits": "There is no silicon channel, gate metal or fixed charge, and the layer was put at the interface by hand. The potentials have no explicit long-range electrostatics. PET-MAD's energies favour large dipoles more than r²SCAN's do, so it probably exaggerates differences between layers. The slab's free faces can set its gap. The melt's height is fixed by an assumed volume for each oxide, which the added thickness mostly repeats.", "note": "This is one small glass. Its step scatters from glass to glass by 0.6 to 1.2 V, depending on the layer, so only the mean of many is a prediction. A state's shares are as the DFT code divides it among the atoms, and another division would give other shares.", "zero_of_the_shifts": "The blank only adds HfO₂ to HfO₂, which should shift nothing, yet its vacuum step lies 0.26 ± 0.05 V from that of the stack with no layer, for an unknown cause. So the zero of these shifts is unsure by about that much, and those from the blank were mostly more negative than the measured ones.", "threshold_shift_of_all_cells_V": {"mean": -0.737, "standard_error": 0.071, "cells": 128, "mean_from_the_stack_with_no_layer": -0.472}, "r2SCAN": {"vacuum_step_hafnia_less_silica_eV": -0.741, "slab_gap_eV": 4.095, "highest_filled_state_shares": {"O": 0.93, "Si": 0.0, "Hf": 0.04, "Zr": 0.0, "Ra": 0.03}, "lowest_empty_state_shares": {"O": 0.45, "Si": 0.0, "Hf": 0.39, "Zr": 0.06, "Ra": 0.1}, "threshold_shift_V": -1.114, "largest_force_left_eV_per_angstrom": 0.089, "dopants": {"Ra": {"effective_coordination_number": 6.84, "oxygen_bond_angstrom": 2.814, "share_of_its_oxygens_on_Si": 0.33, "share_of_its_oxygens_on_Hf": 0.81}, "Zr": {"effective_coordination_number": 4.65, "oxygen_bond_angstrom": 2.029, "share_of_its_oxygens_on_Si": 0.41, "share_of_its_oxygens_on_Hf": 0.53}}, "Si_O_Si_bridges": 42, "oxygens_on_one_Si": 12, "O_O_bonds": 0}, "structure_from_the_learned_potentials": {"cell_angstrom": [10.5, 10.5, 30.0], "elements": "O O O O O O O O O O Si O O Si O Si O Si Si Si O O Si O Si Si O O O O O O O O O Si Si Si Si O O O O Si Si Si Si O O O O O O Si O Si Si Si O Si Si O O O Si O O O O O O O Hf O O Hf O O O Hf Hf O Hf O Hf Hf Hf Hf O Hf O O Hf O O O Hf Hf Hf O O O O O O O O O O O O Hf Hf O Hf Hf O O O Hf O O Hf O O O O O Hf O O O O O O Hf O O Hf O O O O Hf O Zr Ra Zr O O O Ra O O Zr O O O O O Ra Zr Ra O", "tags": "00000010100110011001011100111000000101111111001101010010101110101011111111121122221111221121212211222221111222121122121111112121212212212211222211111111111111111111", "positions_angstrom": [[5.554, 1.892, 6.445], [6.562, 4.452, 5.936], [10.26, 9.547, 7.882], [0.335, 1.472, 9.001], [4.855, 10.169, 7.809], [3.696, 0.195, 5.468], [0.953, 5.871, 15.484], [0.95, 10.071, 5.555], [4.592, 9.264, 14.026], [6.982, 8.707, 7.91], [5.445, 3.518, 6.739], [3.922, 6.882, 14.74], [5.707, 2.877, 11.422], [2.313, 3.588, 6.372], [0.058, 5.784, 8.148], [3.355, 7.604, 9.779], [3.236, 3.843, 11.561], [0.138, 5.9, 6.533], [1.889, 1.726, 8.605], [5.189, 7.736, 14.179], [4.656, 7.613, 8.714], [2.021, 7.243, 8.949], [3.884, 2.35, 15.217], [7.771, 3.521, 9.896], [2.177, 0.62, 5.929], [10.296, 10.442, 9.211], [7.364, 3.498, 14.873], [2.614, 0.436, 12.311], [8.226, 2.966, 12.485], [8.821, 9.131, 5.852], [3.919, 3.954, 6.281], [5.776, 3.847, 8.329], [0.394, 7.495, 6.183], [2.238, 0.575, 7.537], [6.264, 9.827, 5.669], [7.591, 10.06, 10.576], [7.304, 8.705, 6.297], [4.588, 3.523, 12.379], [0.732, 6.365, 9.467], [1.666, 5.35, 12.94], [7.328, 1.034, 11.232], [6.45, 5.662, 10.476], [3.255, 9.136, 10.347], [2.413, 5.233, 11.485], [7.601, 5.665, 6.379], [6.919, 4.729, 9.133], [7.29, 2.649, 11.178], [3.073, 0.948, 15.208], [7.612, 5.646, 8.001], [3.382, 6.5, 11.016], [9.173, 5.46, 5.932], [0.734, 9.953, 10.503], [2.057, 3.175, 7.92], [10.387, 9.056, 6.339], [8.724, 10.46, 9.51], [5.102, 0.3, 6.325], [6.318, 5.89, 12.121], [5.566, 8.991, 8.675], [1.281, 5.104, 10.348], [2.377, 10.436, 10.821], [8.22, 4.117, 13.68], [7.103, 7.134, 5.842], [5.877, 7.346, 12.725], [1.957, 2.213, 5.506], [0.427, 5.597, 13.943], [1.336, 4.87, 6.023], [6.134, 9.526, 10.103], [7.696, 5.444, 12.877], [4.405, 2.613, 13.69], [10.288, 7.242, 10.42], [2.717, 1.254, 9.914], [8.265, 9.124, 11.673], [9.95, 3.003, 19.783], [0.888, 1.844, 20.773], [7.09, 8.576, 17.95], [1.394, 7.27, 22.999], [9.63, 9.532, 13.831], [8.658, 4.527, 20.335], [8.394, 5.904, 24.475], [10.144, 4.605, 24.104], [4.896, 2.021, 23.002], [4.896, 5.902, 24.471], [7.064, 6.655, 16.923], [8.435, 7.243, 20.89], [2.651, 9.789, 13.96], [8.401, 10.457, 17.864], [6.642, 9.854, 24.101], [6.647, 4.608, 24.102], [3.105, 3.658, 15.817], [6.854, 8.214, 20.002], [6.642, 8.381, 22.709], [10.205, 6.408, 18.428], [1.393, 2.019, 23.003], [1.452, 6.962, 20.815], [1.393, 8.71, 24.524], [8.392, 0.652, 24.478], [6.527, 4.901, 20.304], [10.142, 5.992, 20.42], [10.142, 9.856, 24.102], [3.145, 3.131, 22.718], [10.144, 3.131, 22.716], [8.391, 8.711, 24.521], [4.897, 3.461, 24.528], [5.189, 2.155, 16.203], [3.17, 0.466, 18.837], [6.711, 6.343, 18.983], [10.102, 6.912, 13.464], [4.89, 0.652, 24.474], [10.144, 8.381, 22.712], [3.144, 8.382, 22.712], [5.576, 9.821, 20.28], [8.393, 7.269, 22.997], [3.391, 6.469, 20.172], [10.376, 3.495, 17.874], [4.893, 7.27, 22.997], [3.145, 4.605, 24.104], [6.589, 3.225, 19.129], [1.395, 5.9, 24.472], [5.438, 5.391, 16.636], [6.562, 1.178, 20.261], [8.3, 9.821, 19.95], [7.972, 4.714, 17.151], [10.204, 0.109, 20.591], [0.809, 4.389, 20.227], [8.395, 3.462, 24.528], [8.471, 1.832, 20.881], [10.141, 5.852, 22.516], [5.177, 7.189, 20.931], [8.394, 2.019, 23.004], [3.509, 8.371, 19.459], [1.393, 3.459, 24.531], [3.136, 0.603, 22.517], [4.775, 1.748, 20.895], [3.144, 5.854, 22.518], [10.14, 0.603, 22.518], [3.47, 10.126, 20.527], [4.894, 8.71, 24.525], [6.641, 0.604, 22.518], [6.932, 2.918, 16.967], [4.524, 4.767, 20.201], [1.391, 0.651, 24.476], [6.646, 5.854, 22.514], [6.647, 3.132, 22.715], [3.142, 9.857, 24.102], [1.39, 9.673, 20.563], [3.559, 5.588, 16.24], [1.301, 8.537, 18.164], [9.937, 5.158, 16.923], [1.625, 8.917, 15.508], [6.569, 0.874, 18.275], [9.938, 0.951, 18.768], [2.924, 3.014, 19.04], [2.944, 6.07, 18.104], [5.169, 4.963, 12.799], [10.226, 8.434, 12.032], [8.141, 1.431, 16.457], [6.297, 7.806, 15.368], [8.892, 6.834, 16.031], [9.558, 9.368, 16.73], [9.79, 4.413, 14.155], [4.724, 9.892, 17.108], [10.211, 8.292, 15.192], [7.41, 0.421, 13.987], [1.545, 8.624, 12.756]]}, "structure_after_r2SCAN": {"cell_angstrom": [10.5, 10.5, 30.0], "elements": "O O O O O O O O O O Si O O Si O Si O Si Si Si O O Si O Si Si O O O O O O O O O Si Si Si Si O O O O Si Si Si Si O O O O O O Si O Si Si Si O Si Si O O O Si O O O O O O O Hf O O Hf O O O Hf Hf O Hf O Hf Hf Hf Hf O Hf O O Hf O O O Hf Hf Hf O O O O O O O O O O O O Hf Hf O Hf Hf O O O Hf O O Hf O O O O O Hf O O O O O O Hf O O Hf O O O O Hf O Zr Ra Zr O O O Ra O O Zr O O O O O Ra Zr Ra O", "tags": "00000010100110011001011100111000000101111111001101010010101110101011111111121122221111221121212211222221111222121122121111112121212212212211222211111111111111111111", "positions_angstrom": [[5.554, 1.892, 6.445], [6.562, 4.452, 5.936], [10.26, 9.547, 7.882], [0.335, 1.472, 9.001], [4.855, 10.169, 7.809], [3.696, 0.195, 5.468], [1.113, 5.847, 15.357], [0.95, 10.071, 5.555], [4.765, 9.314, 13.894], [6.982, 8.707, 7.91], [5.445, 3.518, 6.739], [4.073, 6.932, 14.64], [5.819, 2.956, 11.344], [2.313, 3.588, 6.372], [0.058, 5.784, 8.148], [3.359, 7.627, 9.761], [3.359, 3.834, 11.419], [0.138, 5.9, 6.533], [1.889, 1.726, 8.605], [5.34, 7.789, 14.094], [4.656, 7.613, 8.714], [2.019, 7.278, 8.934], [4.085, 2.328, 15.146], [7.835, 3.522, 9.814], [2.177, 0.62, 5.929], [10.296, 10.442, 9.211], [7.525, 3.459, 14.754], [2.64, 0.504, 12.284], [8.372, 2.933, 12.369], [8.821, 9.131, 5.852], [3.919, 3.954, 6.281], [5.776, 3.847, 8.329], [0.394, 7.495, 6.183], [2.238, 0.575, 7.537], [6.264, 9.827, 5.669], [7.611, 10.054, 10.565], [7.304, 8.705, 6.297], [4.676, 3.538, 12.304], [0.751, 6.374, 9.458], [1.831, 5.284, 12.872], [7.318, 1.035, 11.177], [6.473, 5.658, 10.445], [3.286, 9.162, 10.32], [2.511, 5.208, 11.396], [7.601, 5.665, 6.379], [6.919, 4.729, 9.133], [7.38, 2.644, 11.104], [3.253, 0.938, 15.148], [7.612, 5.646, 8.001], [3.437, 6.507, 10.962], [9.173, 5.46, 5.932], [0.758, 9.961, 10.478], [2.057, 3.175, 7.92], [10.387, 9.056, 6.339], [8.724, 10.464, 9.48], [5.102, 0.3, 6.325], [6.388, 5.879, 12.088], [5.566, 8.991, 8.675], [1.339, 5.105, 10.297], [2.396, 10.447, 10.818], [8.362, 4.085, 13.558], [7.103, 7.134, 5.842], [6.0, 7.351, 12.648], [1.957, 2.213, 5.506], [0.57, 5.564, 13.829], [1.336, 4.87, 6.023], [6.154, 9.504, 10.097], [7.779, 5.405, 12.791], [4.489, 2.599, 13.584], [10.291, 7.238, 10.393], [2.732, 1.256, 9.891], [8.324, 9.161, 11.665], [10.267, 3.081, 19.645], [1.199, 1.922, 20.624], [7.361, 8.64, 17.804], [1.718, 7.358, 22.842], [9.778, 9.493, 13.784], [8.978, 4.613, 20.188], [8.718, 5.992, 24.318], [10.468, 4.693, 23.946], [5.22, 2.109, 22.845], [5.22, 5.99, 24.314], [7.274, 6.69, 16.787], [8.755, 7.334, 20.732], [2.82, 9.811, 13.891], [8.721, 10.514, 17.73], [6.966, 9.942, 23.944], [6.971, 4.696, 23.945], [3.347, 3.632, 15.791], [7.155, 8.29, 19.846], [6.966, 8.469, 22.552], [10.48, 6.481, 18.257], [1.717, 2.107, 22.846], [1.762, 7.044, 20.664], [1.717, 8.798, 24.367], [8.716, 0.74, 24.321], [6.838, 4.958, 20.162], [10.466, 6.076, 20.246], [10.466, 9.944, 23.945], [3.469, 3.219, 22.56], [10.468, 3.219, 22.558], [8.715, 8.799, 24.364], [5.221, 3.549, 24.371], [5.447, 2.101, 16.042], [3.454, 0.545, 18.706], [7.006, 6.399, 18.837], [10.276, 6.889, 13.347], [5.214, 0.74, 24.316], [10.468, 8.469, 22.555], [3.468, 8.47, 22.554], [5.889, 9.907, 20.101], [8.717, 7.357, 22.839], [3.699, 6.555, 20.018], [10.667, 3.535, 17.733], [5.217, 7.358, 22.84], [3.469, 4.693, 23.947], [6.888, 3.281, 19.01], [1.719, 5.988, 24.315], [5.648, 5.451, 16.475], [6.877, 1.252, 20.114], [8.588, 9.908, 19.822], [8.186, 4.717, 17.014], [10.529, 0.181, 20.448], [1.119, 4.477, 20.06], [8.719, 3.55, 24.371], [8.796, 1.908, 20.734], [10.465, 5.94, 22.359], [5.5, 7.281, 20.784], [8.718, 2.107, 22.846], [3.844, 8.44, 19.312], [1.717, 3.547, 24.374], [3.46, 0.691, 22.36], [5.098, 1.826, 20.748], [3.468, 5.942, 22.36], [10.464, 0.691, 22.361], [3.784, 10.209, 20.365], [5.218, 8.798, 24.368], [6.965, 0.692, 22.36], [7.19, 2.889, 16.839], [4.845, 4.868, 20.063], [1.715, 0.739, 24.319], [6.97, 5.942, 22.357], [6.971, 3.22, 22.557], [3.466, 9.945, 23.945], [1.711, 9.754, 20.466], [3.761, 5.597, 16.116], [1.618, 8.658, 18.031], [10.147, 5.178, 16.82], [1.838, 8.884, 15.381], [6.899, 0.971, 18.119], [10.251, 0.99, 18.619], [3.252, 3.109, 18.889], [3.215, 6.104, 17.98], [5.22, 4.98, 12.776], [10.317, 8.468, 11.998], [8.467, 1.461, 16.305], [6.454, 7.884, 15.273], [9.062, 6.822, 15.871], [9.834, 9.332, 16.656], [9.935, 4.384, 13.991], [5.022, 9.923, 16.997], [10.416, 8.256, 15.115], [7.59, 0.463, 13.927], [1.668, 8.671, 12.638]]}, "run_times": ["melt and quench of 2 cells with the learned potential PET-MAD, 64 runs (164 atoms): 1,951 to 5,797 s each on 4 vCPUs (AMD EPYC, Intel Xeon).", "r²SCAN relaxation, 128 runs (164 atoms): 260 to 1,866 s each on 16 vCPUs (AMD EPYC, Intel Xeon).", "HSE06 single point, 4 runs (164 atoms): 632 to 1,075 s each on 16 vCPUs (AMD EPYC, Intel Xeon)."]}